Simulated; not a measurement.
{"formula": "BaMg2GeSi", "space_group": "I4mm", "property": "Bader charges", "method": {"name": "r²SCAN, with Bader's analysis of the density", "program": "our DFT code", "known_error": "In our tests on over 100 crystals, our DFT code's and VASP's mean charges of an element differed by 0.01 e in the median, and by about 0.3 e at most, in perchlorates, where our DFT code's match a calculation with all the electrons."}, "notes": ["A Bader charge is not an oxidation state: in a salt it's usually smaller, and in an alloy it also counts how the atoms share the space.", "Our own script averages the atoms' charges, and gives any maximum of the density on a bond between two like atoms of a non-metal or metalloid to those atoms.", "Electrons between the atoms, as in an electride, count as an atom's unless the density has a maximum there."], "structure": {"cell": {"a": 4.661, "c": 11.166}, "sites": [["Ba", "2a", 0, 0, 0], ["Mg", "4b", 0, 0.5, 0.2495], ["Ge", "2a", 0, 0, 0.3868], ["Si", "2a", 0, 0, 0.6151]], "relaxed_in": "r²SCAN", "starting_structure": "a calculated one from the Open Quantum Materials Database"}, "values": {"mean_charges_e": {"Ba": 1.2, "Mg": 1.49, "Ge": -2.1, "Si": -2.08}, "mean_basin_volumes_Å3": {"Ba": 27.7, "Mg": 7.6, "Ge": 39.3, "Si": 39.1}}, "ground_state": {"method": "r²SCAN", "program": "our DFT code", "energy_above_hull_meV_per_atom": 3, "magnetic_order": "none"}, "run_times": {"this_property": ["Our DFT code, r²SCAN single point with Bader charges (5 atoms, 864 k-points): 15 s on 4 vCPUs (AMD EPYC)."]}}